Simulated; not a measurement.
{"formula": "C24H16F4N2O4", "space_group": "P-1", "property": "Bader charges", "method": {"name": "r²SCAN+rVV10, with Bader's analysis of the density", "program": "our DFT code", "known_error": "In our tests on over 100 crystals, our DFT code's and VASP's mean charges of an element differed by 0.01 e in the median, and by about 0.3 e at most, in perchlorates, where our DFT code's match a calculation with all the electrons."}, "notes": ["Sites are numbered by element in the order of the structure's list, and are given only where an element's atoms differ by 0.05 e or more.", "A Bader charge is not an oxidation state: in a salt it's usually smaller, and in an alloy it also counts how the atoms share the space.", "Our own script averages the atoms' charges, and gives any maximum of the density on a bond between two like atoms of a non-metal or metalloid to those atoms.", "The remaining notes are on the crystal's structure and ground state.", "In a crystal of molecules, the gap in r²SCAN+rVV10 was typically 35 to 45% narrower than by G₀W₀ in our tests."], "values": {"mean_charges_e": {"C": 0.33, "H": 0.16, "O": -1.24, "N": -1.34, "F": -0.68}, "charges_of_unlike_sites_e": {"C1": 0.57, "C2": 0.52, "C3": 0.01, "C4": 0.01, "C5": 1.72, "C6": 0.54, "C7": -0.01, "C8": -0.01, "C9": -0.01, "C10": 0.0, "C11": 0.55, "C12": 0.0, "H1": 0.1, "H2": 0.1, "H3": 0.08, "H4": 0.07, "H5": 0.12, "H6": 0.63, "H7": 0.08, "H8": 0.11}, "mean_basin_volumes_Å3": {"C": 9.4, "H": 5.5, "O": 18.0, "N": 13.5, "F": 15.1}}, "structure": {"cell": {"a": 6.794, "b": 6.766, "c": 10.874, "alpha": 91.38, "beta": 89, "gamma": 71.94}, "sites": [["C", "2i", 0.006, 0.4714, 0.3212], ["C", "2i", 0.01, 0.2964, 0.3862], ["C", "2i", 0.1787, 0.1925, 0.4538], ["C", "2i", 0.1774, 0.5432, 0.3187], ["C", "2i", 0.183, 0.7264, 0.2461], ["C", "2i", 0.2562, 0.2016, 0.0682], ["C", "2i", 0.2915, 0.3687, 0.0115], ["C", "2i", 0.3492, 0.265, 0.4544], ["C", "2i", 0.3486, 0.4361, 0.3867], ["C", "2i", 0.3782, 0.7233, 0.8961], ["C", "2i", 0.4264, 0.8859, 0.8418], ["C", "2i", 0.4782, 0.4111, 0.0291], ["H", "2i", 0.1154, 0.1617, 0.0533], ["H", "2i", 0.1737, 0.0592, 0.5055], ["H", "2i", 0.1737, 0.4608, 0.9529], ["H", "2i", 0.2293, 0.7041, 0.8784], ["H", "2i", 0.3157, 0.9928, 0.7846], ["H", "2i", 0.3553, 0.9054, 0.2107], ["H", "2i", 0.4815, 0.1891, 0.5092], ["H", "2i", 0.4824, 0.4902, 0.3844], ["O", "2i", 0.0488, 0.8131, 0.1744], ["O", "2i", 0.349, 0.7807, 0.2673], ["N", "2i", 0.3937, 0.0775, 0.1414], ["F", "2i", 0.1584, 0.7684, 0.6161], ["F", "2i", 0.1684, 0.4323, 0.7362]], "relaxed_in": "r²SCAN+rVV10", "starting_structure": "a measured one from the Crystallography Open Database"}, "ground_state": {"method": "r²SCAN+rVV10", "program": "our DFT code", "energy_above_hull_meV_per_atom": 288, "magnetic_order": "none"}, "notes_on_the_results": {"notes": ["The remaining notes are on the crystal's structure and ground state.", "Its volume ends 7% smaller than in the measured structure from which it began. The calculation leaves out thermal and zero-point expansion."]}, "run_times": {"this_property": ["Our DFT code, r²SCAN+rVV10 single point with Bader charges (50 atoms, 90 k-points): 44 s on 16 vCPUs (Intel Xeon)."]}}